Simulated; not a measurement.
{"formula": "KCuF3", "space_group": "I4/mcm", "property": "altermagnetism and spin splitting", "method": {"name": "r²SCAN+U (U = 3 eV on Cu)", "program": "dft", "known_error": "Its classing of a given order agreed with a second analysis for all 137 antiferromagnets in our tests, so it is as sure as the calculated order and structure."}, "notes": ["In the calculated order, spins are opposed in all of the Cu–Cu pairs at 3.93 Å and in none at 4.12 Å. The real crystal's pattern can be another.", "The remaining notes are on the crystal's structure and ground state.", "In our tests on five chlorides and bromides, the gap in r²SCAN with a U was up to 1.5 eV too narrow. We have tested no fluoride, whose gap may be several eV too narrow.", "r²SCAN+U can choose the wrong magnetic order, or give one to a crystal that really has none."], "values": {"is_altermagnet": false, "largest_spin_moment_within_a_sphere_μB": 0.79, "best_other_order_less_best_altermagnet_meV_per_magnetic_atom": -7.3}, "measured": ["Measured: ordered moment 0.48 μB (polytype a, for Cu).", "Measured: ordered moment 0.49 μB (for Cu, neutron diffraction).", "Measured: ordered moment 0.54 μB (tetragonal polytype, I4/mcm, for Cu)."], "structure": {"cell": {"a": 5.825, "c": 7.854}, "sites": [["K", "4a", 0, 0, 0.25], ["Cu", "4d", 0, 0.5, 0], ["F", "4b", 0, 0.5, 0.25], ["F", "8h", 0.2287, 0.7287, 0]], "relaxed_in": "r²SCAN+U (U = 3 eV on Cu)", "starting_structure": "a measured one from the Crystallography Open Database"}, "ground_state": {"method": "r²SCAN+U", "program": "dft", "energy_above_hull_meV_per_atom": 0, "magnetic_order": "antiferromagnetic"}, "notes_on_the_results": {"notes": ["It isn't an altermagnet, since a translation takes one spin's atoms to the other's, which makes the two spins' bands the same at every k-point. Of the orders that were searched, the best altermagnet lies 7.3 meV per Cu higher. That compares the best order of each sort on the structure and k-points of the search's rougher runs, and so leaves out what each gains by relaxing."]}}